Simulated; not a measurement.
{"formula": "Ir4Zn2InSn", "space_group": "P4/mmm", "property": "orbital make-up of the electronic states", "method": {"name": "r²SCAN, with Löwdin's projections of the states", "program": "our DFT code", "known_error": "In our tests on 61 crystals, our DFT code and VASP agreed within 0.05 eV on a centre and 1 point on a share nine times in ten, but another choice of orbitals often changes a share by 10 to 60% of itself, and typically moves a centre by 0.1 eV, or by 0.3 for an early metal's d and 0.7 for a metal's p."}, "notes": ["Our DFT code projects the states on free atoms' orbitals, made orthogonal by Löwdin's method, and our own script averages over energy, so counts and shares are approximate.", "A shell's centre is the mean energy of the middle 80% of its filled states, over all its element's atoms, and its marks are the means around their 10% and 90% points. Its count includes its share of the bonds, so a formally empty shell has one too.", "In our tests against measurement (in arXiv:1505.05245 and arXiv:2007.11150), r²SCAN put the d states of Zn and Cd 1.6 to 3.2 eV too high.", "Energies are from the Fermi level, and states are counted down to −12 eV, or −17 for Zn 3d, In 5s, In 5p, Sn 5s and Sn 5p. A shell may have gaps between its marks, so its centre is a mean and needn't be a level. Weight in a distant band can pull a mark far out, and the centre too.", "Densities of states are of both spins, and are converged to about 5%, except beside narrow peaks and in dips. Those at the Fermi level are averaged over about 0.1 eV, so beside a steep edge they take in its tail.", "The rest of the states lies in shells that aren't named, such as most elements' outer s, or in no orbital, as between the atoms. Most metals' empty p shells aren't projected on, so their neighbours' counts and shares take in part of that weight.", "These states are calculated without spin–orbit coupling, which would split In 5p, Ir 5d and Sn 5p."], "values": {"filled_shells": {"Ir 5d": {"electrons_per_atom": 8.3, "centre_eV": -2.92, "lower_mark_eV": -5.7, "upper_mark_eV": -1.3}, "Zn 3d": {"electrons_per_atom": 10.0, "centre_eV": -7.47, "lower_mark_eV": -7.8, "upper_mark_eV": -6.5}, "In 5s": {"electrons_per_atom": 1.2, "centre_eV": -7.47, "lower_mark_eV": -9.4, "upper_mark_eV": -3.8}, "In 5p": {"electrons_per_atom": 2.5, "centre_eV": -4.7, "lower_mark_eV": -8.1, "upper_mark_eV": -1.8}, "Sn 5s": {"electrons_per_atom": 1.3, "centre_eV": -9.35, "lower_mark_eV": -11.1, "upper_mark_eV": -4.9}, "Sn 5p": {"electrons_per_atom": 2.8, "centre_eV": -5.25, "lower_mark_eV": -8.1, "upper_mark_eV": -2.1}}, "states_at_the_fermi_level_per_eV_per_atom": 0.16, "mean_states_per_eV_per_atom_in_ranges_from_the_fermi_level": {"−1.5 to 0 eV": 0.53, "−0.3 to 0 eV": 0.19, "0 to 0.3 eV": 0.16, "0 to 1.5 eV": 0.41}, "shares_at_the_fermi_level_percent": {"Ir 5d": 71, "Sn 5p": 6, "In 5p": 6, "Zn 3d": 1, "In 5s": 1, "Sn 5s": 1, "the rest": 14}, "states_at_the_fermi_level_per_eV_per_atom_of_its_element": {"Ir 5d": 0.23, "Zn 3d": 0.007, "In 5s": 0.013, "In 5p": 0.073, "Sn 5s": 0.011, "Sn 5p": 0.084}}, "structure": {"cell": {"a": 4.411, "c": 6.248}, "sites": [["Ir", "4i", 0, 0.5, 0.2463], ["Zn", "1a", 0, 0, 0], ["Zn", "1d", 0.5, 0.5, 0.5], ["In", "1b", 0, 0, 0.5], ["Sn", "1c", 0.5, 0.5, 0]], "relaxed_in": "r²SCAN", "starting_structure": "a calculated one from the Open Quantum Materials Database"}, "ground_state": {"method": "r²SCAN", "program": "our DFT code", "energy_above_hull_meV_per_atom": 46, "magnetic_order": "none"}, "notes_on_the_results": {"notes": ["Within 1.5 eV of the Fermi level the density of states, per eV and atom and averaged over about 0.1 eV, is highest (1.51) at the lower end of that range. Within 1.5 eV of the Fermi level it is lowest (0.15) at +0.20 eV."]}, "run_times": {"this_property": ["Our DFT code, r²SCAN single point with density of states (8 atoms, 384 k-points, 2,475-point k-mesh for the density of states): 12 s on 16 vCPUs (AMD EPYC)."]}}